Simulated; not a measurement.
{"formula": "CrNi6Pd", "space_group": "P4/mmm", "property": "relaxed structure and formation energy", "method": {"name": "r²SCAN", "program": "dft", "known_error": "On magnetic metals in our tests, it missed measured formation enthalpies by 0.08 eV per atom and volumes by 2% on average. Its competing phases and elements may have used any of our builds. Put on one zero, their energies agreed within 0.13 meV per atom in nine of ten, but about one magnetic run in fifty ended in another state."}, "notes": ["A learned potential took the relaxation's first steps, and DFT finished it. No distortion of lower symmetry was looked for, except any that an order of spins or orbitals brings, so the crystal may be unstable against one.", "The hull is built from a list of measured and predicted phases of these elements, in the same method. Most of those were relaxed by a learned potential and then loosely by DFT, which in a few left the potential's cell as it was.", "In our tests the cohesive energies of 22 transition metals missed by 0.4 eV per atom on average, and a compound carries its elements' errors in proportion.", "The states at the Fermi level are averaged over about 0.1 eV.", "A label such as Ni1 counts that element's sites, in the structure's order.", "Our list of phases has no other structure of this formula, so none was compared.", "r²SCAN puts the magnetic metals Cr, Fe and Co too low in energy beside many of their compounds, so one that has been made can seem unstable, most of all where that element is among its competing phases. In our tests, the formation energies of CoSb, Co₂P, Zr₂Co, HfCo₂, FeGe, FeSi and Cr₃Si lay about 0.1 to 0.2 eV per atom above measured ones, but those of Pt's alloys with Cr or Fe (CrPt₃, FePt, FePt₃ and Fe₃Pt) lay about as far below.", "r²SCAN can give a metal moments that are too large, or that the real one lacks, and can choose the wrong order."], "caution": "Some of these results are doubtful; see the notes after them.", "structure": {"cell": {"a": 3.569, "c": 7.161}, "sites": [["Cr", "1a", 0, 0, 0], ["Ni", "1c", 0.5, 0.5, 0], ["Ni", "1d", 0.5, 0.5, 0.5], ["Ni", "4i", 0, 0.5, 0.2434], ["Pd", "1b", 0, 0, 0.5]], "relaxed_in": "r²SCAN", "before_relaxation": {"source": "a calculated one from the Alexandria database", "space_group": "P4/mmm", "cell": {"a": 3.587, "c": 7.182}, "sites": [["Cr", "1a", 0, 0, 0], ["Ni", "1c", 0.5, 0.5, 0], ["Ni", "1d", 0.5, 0.5, 0.5], ["Ni", "4i", 0, 0.5, 0.2374], ["Pd", "1b", 0, 0, 0.5]]}}, "values": {"formation_energy_eV_per_atom": 0.047, "energy_above_hull_meV_per_atom": 84, "cohesive_energy_eV_per_atom": 4.39, "band_gap_eV": 0.0, "states_at_fermi_level_per_eV_per_atom": 1.12, "unenhanced_sommerfeld_coefficient_mJ_per_K2_per_mol_of_atoms": 2.63, "density_g_per_cm3": 9.3, "volume_Å3_per_atom": 11.4, "magnetic_order": "ferrimagnetic", "kind_of_order_is_decided_in_this_method": true, "net_moment_μB_per_formula_unit": 3.34, "dimensions_of_bonding": 3, "is_polar": false, "nearest_neighbours_Å": {"Cr–Ni": 2.49, "Ni–Ni": 2.49, "Ni–Pd": 2.52}, "neighbours": {"Cr": "12 Ni (8 at 2.49 and 4 at 2.52 Å) [cuboctahedron]", "Ni1": "8 Ni at 2.49 Å and 4 Cr at 2.52 Å [cuboctahedron]", "Ni2": "4 Pd at 2.52 Å and 8 Ni at 2.56 Å [cuboctahedron]", "Ni3": "2 Cr at 2.49 Å, 8 Ni (2 at 2.49, 4 at 2.52 and 2 at 2.56 Å) and 2 Pd at 2.56 Å [cuboctahedron]", "Pd": "12 Ni (4 at 2.52 and 8 at 2.56 Å) [cuboctahedron]"}, "shortest_distances_of_other_pairs_Å": {"Cr–Cr": 3.57, "Pd–Pd": 3.57, "Cr–Pd": 3.58}, "lowest_mixture_of_other_formulas": [{"formula": "Ni", "share_of_atoms": 0.75}, {"formula": "CrPd", "space_group": "P4/mmm", "share_of_atoms": 0.25, "formation_energy_eV_per_atom": -0.149, "structure_is_by_analogy": true}], "energy_above_that_mixture_meV_per_atom": 84}, "notes_on_the_results": {"notes": ["The formation energy is relative to antiferromagnetic bcc Cr, ferromagnetic fcc Ni and fcc Pd (ferromagnetic in r²SCAN, unlike the real metal; the moments lower that metal by about 10 meV per Pd atom).", "In its magnetic order, a distortion shifts atoms by up to 0.03 Å, which is averaged out in the structure that is given."]}, "run_times": {"relaxation_and_ground_state": ["The learned potential PET-OMat, first guess at the structure, which DFT may not use (8 atoms): 7 s on 4 vCPUs (AMD EPYC).", "r²SCAN single point, 12 runs: from 12 s (8 atoms, 384 k-points, light settings) to 53 s (16 atoms, 200 k-points, spin-polarised, light settings) on 4 vCPUs (Intel Xeon), summing to 6.0 min.", "r²SCAN single point, 2 runs (spin-polarised): 26 s (16 atoms, 512 k-points) and 27 s (32 atoms, 100 k-points, light settings) on 16 vCPUs (Intel Xeon).", "r²SCAN relaxation, 2 runs (spin-polarised): 15 s (8 atoms, 432 k-points, 6 steps) and 23 s (16 atoms, 243 k-points, 5 steps) on 16 vCPUs (Intel Xeon).", "r²SCAN single point, 2 runs (16 atoms, spin-polarised, light settings): 28 s (192 k-points) and 51 s (250 k-points) on 16 vCPUs (Intel Xeon).", "r²SCAN single point with band energies (16 atoms, 512 k-points, bands at 128 k-points, spin-polarised): 89 s on 16 vCPUs (Intel Xeon).", "Together these used 93 vCPU-minutes."]}}